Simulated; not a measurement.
{"formula": "LaYRh2", "space_group": "P4/mmm", "property": "electric field gradients and quadrupole couplings", "method": {"name": "r²SCAN", "program": "dft", "known_error": "In our tests on 74 crystals, 83 quadrupole couplings of various elements lay typically 10% from the measured ones, and within 25% four times in five, though small ones can be far off."}, "notes": ["The gradients are for atoms at rest. Vzz is the tensor's principal value of largest size. A coupling is the size of eQVzz/h, for the isotope's tabulated quadrupole moment Q (Stone, IAEA, INDC(NDS)-0833, 2021)."], "caution": "Some of these results are doubtful; see the notes after them.", "structure": {"cell": {"a": 3.466, "c": 7.126}, "sites": [["La", "1a", 0, 0, 0], ["Y", "1b", 0, 0, 0.5], ["Rh", "2h", 0.5, 0.5, 0.266]], "relaxed_in": "r²SCAN", "starting_structure": "a calculated one from the Alexandria database"}, "values": {"sites": {"La": {"Vzz_1e21_V_per_m2": -8.99, "asymmetry": 0.0, "Vzz_axis": "along c", "isotope": "139La", "quadrupole_coupling_size_MHz": 44.8, "highest_NQR_line_MHz": 9.6}, "Y": {"Vzz_1e21_V_per_m2": 1.01, "asymmetry": 0.0}, "Rh": {"Vzz_1e21_V_per_m2": 2.27, "asymmetry": 0.0}}}, "ground_state": {"method": "r²SCAN", "program": "dft", "energy_above_hull_meV_per_atom": 95, "magnetic_order": "none"}, "notes_on_the_results": {"notes": ["At Y and Rh, a coarser mesh of k-points may change the gradient by up to a quarter, or by 0.04 × 10²¹ V/m² where it is small."]}, "run_times": {"this_property": ["r²SCAN single point with electric field gradients (4 atoms, 11,264 k-points): 18 s on 16 vCPUs (AMD EPYC).", "r²SCAN single point with electric field gradients (4 atoms, 4,624 k-points): 32 s on 4 vCPUs (Intel Xeon).", "Together these used 6.9 vCPU-minutes."]}}